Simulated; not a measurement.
{"formula": "C16H24N2NiO14S2", "space_group": "P-1", "property": "orbital make-up of the electronic states", "method": {"name": "r²SCAN+rVV10, with Löwdin's projections of the states", "program": "our DFT code", "known_error": "In our tests on 61 crystals, our DFT code and VASP agreed within 0.05 eV on a centre and 1 point on a share nine times in ten, but another choice of orbitals often changes a share by 10 to 60% of itself, and typically moves a centre by 0.1 eV, or by 0.3 for an early metal's d and 0.7 for a metal's p."}, "notes": ["Our DFT code projects the states on free atoms' orbitals, made orthogonal by Löwdin's method, and our own script averages over energy, so counts and shares are approximate.", "A shell's centre is the mean energy of the middle 80% of its filled states, over all its element's atoms, and its marks are the means around their 10% and 90% points. Its count includes its share of the bonds, so a formally empty shell has one too.", "What a shell has below the lowest energy that is counted, as in the 2s bands of N, O and F, is left out, so its count can be short.", "Energies are from the valence-band top, and states are counted down to −12 eV. A shell may have gaps between its marks, so its centre is a mean and needn't be a level. Weight in a distant band can pull a mark far out, and the centre too.", "The shares of the highest filled and the lowest empty state are means over any states that are degenerate with them. Those within 0.3 eV can differ, since a flatter band nearby can outweigh that state.", "The rest of the states lies in shells that aren't named, such as most elements' outer s, or in no orbital, as between the atoms. Most metals' empty p shells aren't projected on, so their neighbours' counts and shares take in part of that weight.", "The remaining notes are on the crystal's structure and ground state.", "Without a U, the gap in r²SCAN+rVV10 of a compound with moments on an open d shell can be several times too narrow.", "r²SCAN+rVV10 can choose the wrong magnetic order, or give one to a crystal that really has none."], "caution": "The crystal's structure or ground state is in some doubt; see the notes after the results.", "structure": {"cell": {"a": 7.232, "b": 7.339, "c": 11.374, "alpha": 98.51, "beta": 98.05, "gamma": 110.3}, "sites": [["N", "2i", 0.1691, 0.7271, 0.3406], ["H", "2i", 0.03, 0.3344, 0.2988], ["H", "2i", 0.0533, 0.2568, 0.8659], ["H", "2i", 0.0951, 0.1331, 0.4437], ["H", "2i", 0.1876, 0.7649, 0.9397], ["H", "2i", 0.1968, 0.3811, 0.9857], ["H", "2i", 0.2623, 0.9471, 0.8794], ["H", "2i", 0.2011, 0.0573, 0.2231], ["H", "2i", 0.337, 0.0273, 0.1354], ["H", "2i", 0.3943, 0.8685, 0.5644], ["H", "2i", 0.3702, 0.5018, 0.2172], ["H", "2i", 0.4315, 0.4799, 0.8612], ["H", "2i", 0.4615, 0.6699, 0.7085], ["Ni", "1a", 0, 0, 0], ["C", "2i", 0.1243, 0.4049, 0.3884], ["C", "2i", 0.1608, 0.2938, 0.4696], ["C", "2i", 0.2104, 0.6121, 0.4242], ["C", "2i", 0.2845, 0.3865, 0.5855], ["C", "2i", 0.331, 0.7079, 0.539], ["C", "2i", 0.368, 0.5952, 0.6195], ["C", "2i", 0.4242, 0.7266, 0.112], ["C", "2i", 0.5008, 0.3939, 0.809], ["O", "2i", 0.0695, 0.6377, 0.2373], ["O", "2i", 0.139, 0.2437, 0.9358], ["O", "2i", 0.1403, 0.8545, 0.8977], ["O", "2i", 0.2323, 0.9103, 0.3728], ["O", "2i", 0.2391, 0.0922, 0.1486], ["O", "2i", 0.2894, 0.6283, 0.0194], ["O", "2i", 0.5031, 0.0868, 0.8556], ["S", "2i", 0.3231, 0.2269, 0.6759]], "relaxed_in": "r²SCAN+rVV10", "starting_structure": "a measured one from the Crystallography Open Database"}, "values": {"filled_shells": {"N 2p": {"electrons_per_atom": 1.9, "centre_eV": -8.59, "lower_mark_eV": -9.3, "upper_mark_eV": -6.6}, "H 1s": {"electrons_per_atom": 0.5, "centre_eV": -6.77, "lower_mark_eV": -9.7, "upper_mark_eV": -3.6}, "Ni 3d": {"electrons_per_atom": 8.2, "centre_eV": -1.07, "lower_mark_eV": -4.4, "upper_mark_eV": -0.2}, "C 2p": {"electrons_per_atom": 2.7, "centre_eV": -5.44, "lower_mark_eV": -9.9, "upper_mark_eV": -1.8}, "O 2p": {"electrons_per_atom": 4.8, "centre_eV": -4.38, "lower_mark_eV": -8.5, "upper_mark_eV": -1.6}, "S 3p": {"electrons_per_atom": 3.8, "centre_eV": -3.0, "lower_mark_eV": -6.9, "upper_mark_eV": -0.3}}, "shares_within_0.3_eV_of_the_valence_band_top_percent": {"Ni 3d": 52, "S 3p": 20, "O 2p": 13, "C 2p": 13, "H 1s": 1, "the rest": 1}, "shares_within_0.3_eV_of_the_conduction_band_bottom_percent": {"O 2p": 39, "C 2p": 27, "N 2p": 25, "S 3p": 5, "H 1s": 1, "the rest": 3}, "shares_of_the_highest_filled_state_percent": {"S 3p": 53, "C 2p": 34, "O 2p": 8, "H 1s": 3, "N 2p": 1, "the rest": 1}, "shares_of_the_lowest_empty_state_percent": {"O 2p": 40, "C 2p": 28, "N 2p": 25, "S 3p": 4, "H 1s": 1, "the rest": 3}, "other_spins_edge_below_the_valence_band_top_eV": 0.0, "other_spins_edge_above_the_conduction_band_bottom_eV": 0.0, "top_and_bottom_have_opposite_spins": false}, "ground_state": {"method": "r²SCAN+rVV10", "program": "our DFT code", "energy_above_hull_meV_per_atom": 260, "magnetic_order": "ferromagnetic", "kind_of_order_is_decided_in_this_method": false}, "notes_on_the_results": {"notes": ["The remaining notes are on the crystal's structure and ground state.", "Its volume ends 5% smaller than in the measured structure from which it began. The calculation leaves out thermal and zero-point expansion.", "The magnetic order is undecided, since the lowest states are too close to rank with confidence. The spins lie 7.2 Å or more apart and hardly couple, so they would be paramagnetic at all but the lowest temperatures."]}, "run_times": {"this_property": ["Our DFT code, r²SCAN+rVV10 single point with density of states (59 atoms, 48 k-points, 405-point k-mesh for the density of states, spin-polarised): 9.3 min on 16 vCPUs (AMD EPYC)."]}}